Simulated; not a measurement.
{"formula": "ZrRuSb", "space_group": "F-43m", "property": "optical response and colour of a metal", "method": {"name": "r²SCAN", "program": "dft", "known_error": "In our tests on 21 metals, its reflectance near 633 nm missed the measured one by 4 percentage points in the median, but by 19 to 28 in copper, TiN and AuAl₂, and in an earlier test by 38 in VN."}, "notes": ["The spectrum is that of independent particles, without local fields or spin–orbit coupling. The free electrons' damping isn't calculated, but taken as 0.1 eV. The transitions between bands are smeared by 0.1 eV, and their lifetimes, which would smooth peaks and dips, are left out.", "A reflectance is a flat surface's at normal incidence, and the colour is that of its mirror reflection in daylight. They and ε are means over polarisations. The film is free-standing and has that mean ε, and the sunlight is AM1.5G. The sphere is far smaller than the wavelength, and a value for a range is a mean over photon energy. The dip is the lowest clear local minimum from 390 to 750 nm, and its place is only rough.", "The lowest plasmon is taken as the first energy at which ε₁ rises through zero with an ε₂ under 2, or under 5 if that zero is sharp. The strongest peak of energy loss can lie far higher."], "values": {"unscreened_plasma_energy_of_free_electrons_eV": 4.06, "lowest_plasmon_eV": 1.03, "interband_onset_eV": null, "width_of_clear_window_above_plasmon_eV": 0.0, "reflectance_percent": {"450 nm": 50, "550 nm": 36, "633 nm": 28, "650 nm": 31}, "permittivity_at_633_nm": {"ε1": 6.8, "ε2": 5.7}, "dip_in_reflectance": {"wavelength_nm": 620, "reflectance_percent": 26}, "interband_ε2": {"0.5 eV": 5.6, "0.75 eV": 1.3, "1 eV": 1.6, "1.25 eV": 2.7, "1.5 eV": 6.7, "2 eV": 4.2, "3 eV": 28, "5 eV": 14}, "colour_CIELAB": {"L*": 66, "a*": -6, "b*": -17, "C*": 18}, "sunlight_absorbed_by_an_opaque_piece_percent": 58, "daylight_through_a_10_nm_film_percent": 51, "absorption_of_a_small_sphere_in_water_um2_per_um3": {"400 to 700 nm": 5.6, "700 to 1350 nm": 8.2}, "mean_interband_ε2_from_800_to_2500_nm": 2.9}, "structure": {"cell": {"a": 6.314}, "sites": [["Zr", "4a", 0, 0, 0], ["Ru", "4c", 0.25, 0.25, 0.25], ["Sb", "4b", 0.5, 0.5, 0.5]], "relaxed_in": "r²SCAN", "starting_structure": "a calculated one from the Materials Project"}, "ground_state": {"method": "r²SCAN", "program": "dft", "energy_above_hull_meV_per_atom": 60, "magnetic_order": "none"}, "notes_on_the_results": {"notes": ["With the transitions between bands, the lowest plasmon lies at 1.03 eV, where the mean ε₁ rises through zero and ε₂, with the free electrons' part, is 3.3. With such a loss a zero counts only if its width is under a fifth of its energy, and this one's width is 0.16 eV, which depends on the assumed damping.", "Up to 8 eV, the mean ε₂ of the transitions between bands has local peaks of 11 at 1.7 eV, 29 at 2.9 eV, 23 at 4.2 eV and 11 at 6.0 eV. It is already over 1 at 0.3 eV, the lowest energy that is looked at, so no onset is given. It is over 1 at the plasmon, so no clear window, in which it would stay under 1, opens there.", "Between 0.5 and 5 eV, a small sphere of it in water absorbs with its most prominent peak at 0.96 eV, where its cross-section for each volume is 33 μm² per μm³ and ε is −3.4 + 3.1i. The sphere's plasmon needs ε₁ near −3.5 and a small ε₂."]}, "run_times": {"this_property": ["r²SCAN single point with independent-particle optics (3 atoms, 1,024 k-points, 29 empty bands): 38 s on 4 vCPUs (AMD EPYC)."]}}